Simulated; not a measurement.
{"material": "amorphous SiO₂/largely crystalline HfO₂ with an oxide layer of Pb", "family": "dipole layers between amorphous silica and largely crystalline hafnia", "design": {"dopant": "Pb", "codopant": null, "share": 50}, "added_cations_1e14_per_cm2": {"Pb": 7.26}, "method": "Learned potentials made this structure. NEP89 quenched the two films, and PET-MAD relaxed them, and then, with every mass set to 25 u, melted the middle of the stack at 5000 K, held it at 3200 K for 4.5 ps, cooled it to 1400 K in 9 ps and then to 100 K, and relaxed it. r²SCAN at 500 eV (PAW, Γ point, dipole correction) then relaxed it for up to 12 steps, towards 0.12 eV/Å. Atoms tagged 0 stayed where the potentials put them, and those tagged 2 moved as one body. The undoped stacks' and crystalline oxides' values were calculated beforehand in the DFT code, with the same PAW files. A threshold shift is the vacuum step of a blank, which is the same stack with a layer of HfO₂, less this stack's.", "check_against_measurements": "This method missed its check: for six elements, differences between mean shifts were 0.32 V off, where 0.25 was allowed and predicting no change gives 0.44. That supports a large change's direction, and not its size. The other quantities are unchecked. No measured shift was compared for Pb.", "limits": "There is no silicon channel, gate metal or fixed charge, and the layer was put at the interface by hand. The potentials have no explicit long-range electrostatics. PET-MAD's energies favour large dipoles more than r²SCAN's do, so it probably exaggerates differences between layers. The slab's free faces can set its gap. The melt's height is fixed by an assumed volume for each oxide, which the added thickness mostly repeats.", "note": "This is one small glass. Its step scatters from glass to glass by 0.6 to 1.2 V, depending on the layer, so only the mean of many is a prediction. A state's shares are as the DFT code divides it among the atoms, and another division would give other shares.", "zero_of_the_shifts": "The blank only adds HfO₂ to HfO₂, which should shift nothing, yet its vacuum step lies 0.26 ± 0.05 V from that of the stack with no layer, for an unknown cause. So the zero of these shifts is unsure by about that much, and those from the blank were mostly more negative than the measured ones.", "threshold_shift_of_all_cells_V": {"mean": -0.876, "standard_error": 0.071, "cells": 128, "mean_from_the_stack_with_no_layer": -0.611}, "r2SCAN": {"vacuum_step_hafnia_less_silica_eV": -1.149, "slab_gap_eV": 3.358, "highest_filled_state_shares": {"O": 0.72, "Si": 0.01, "Hf": 0.02, "Pb": 0.25}, "lowest_empty_state_shares": {"O": 0.41, "Si": 0.03, "Hf": 0.01, "Pb": 0.55}, "threshold_shift_V": -0.747, "largest_force_left_eV_per_angstrom": 0.119, "dopants": {"Pb": {"effective_coordination_number": 3.28, "oxygen_bond_angstrom": 2.331, "share_of_its_oxygens_on_Si": 0.62, "share_of_its_oxygens_on_Hf": 0.38}}, "Si_O_Si_bridges": 44, "oxygens_on_one_Si": 9, "O_O_bonds": 0}, "structure_from_the_learned_potentials": {"cell_angstrom": [10.5, 10.5, 30.0], "elements": "O O O O Si Si O Si Si Si Si O O Si O O O O Si O O O Si O O O Si Si O Si Si Si Si O O O O Si O O O Si O Si O O O O Si O O O O O O Si Si O Si O O O O O Si O O O O Si O O Hf O O O O O O O O O O O O O O Hf O Hf O Hf O O Hf O O O O O Hf Hf O Hf O O O O O Hf O Hf Hf Hf O Hf O Hf O Hf O O O O O O Hf Hf Hf O Hf O O O Hf Hf Hf O O O O Hf Hf O Pb Pb O Pb Pb Pb O Pb Pb O O O O Pb O O", "tags": "1110011010111111010010010010010001010111011110111000001101001110101001011121111211222112221122121211212122222221122212121212111222121121211211121111111111111111", "positions_angstrom": [[1.574, 3.246, 10.74], [6.687, 5.607, 17.214], [9.382, 3.276, 15.183], [1.158, 9.436, 7.456], [10.282, 9.322, 8.262], [6.872, 5.856, 15.63], [2.538, 0.695, 10.76], [3.871, 9.848, 6.77], [9.156, 4.569, 14.296], [7.702, 5.45, 6.722], [3.142, 0.645, 9.222], [3.854, 6.924, 10.793], [0.841, 5.704, 11.134], [1.028, 8.858, 13.025], [4.56, 7.699, 13.258], [8.177, 4.409, 12.989], [6.388, 6.367, 6.523], [10.318, 1.323, 10.539], [8.786, 3.986, 9.115], [4.925, 8.612, 6.6], [10.294, 4.488, 9.186], [4.45, 1.598, 9.092], [5.206, 7.167, 7.283], [8.17, 10.317, 11.489], [5.641, 7.363, 8.848], [8.546, 9.056, 5.682], [3.351, 7.373, 12.256], [4.771, 2.083, 7.579], [7.656, 3.997, 5.987], [1.158, 4.633, 9.98], [1.164, 9.407, 5.844], [3.706, 4.853, 8.179], [9.131, 0.048, 6.085], [4.818, 4.931, 9.382], [3.899, 6.18, 7.243], [8.239, 3.592, 10.536], [9.299, 10.493, 7.715], [8.078, 3.127, 12.037], [1.471, 9.08, 14.536], [6.618, 2.347, 12.097], [9.624, 7.906, 7.802], [9.776, 10.382, 11.087], [2.322, 8.609, 12.062], [7.401, 0.833, 12.596], [4.781, 10.081, 15.246], [0.422, 7.996, 5.436], [1.811, 1.494, 8.663], [6.303, 6.163, 11.271], [5.241, 6.358, 10.095], [3.931, 3.467, 7.347], [6.352, 2.299, 7.446], [4.395, 0.877, 6.535], [0.125, 0.099, 5.379], [2.744, 9.601, 5.586], [0.109, 10.042, 12.429], [1.337, 1.733, 10.226], [9.46, 7.758, 6.166], [0.118, 7.484, 12.927], [7.792, 2.586, 6.793], [8.871, 6.288, 5.946], [5.938, 4.695, 14.889], [8.829, 1.845, 12.664], [5.87, 0.011, 12.687], [8.246, 1.367, 5.803], [5.558, 0.541, 14.239], [8.867, 2.793, 8.004], [8.453, 5.751, 15.155], [2.251, 5.004, 8.877], [7.91, 5.144, 8.327], [0.857, 6.062, 12.698], [3.472, 9.816, 8.358], [10.224, 9.362, 9.888], [1.95, 2.45, 19.15], [2.005, 9.476, 17.143], [1.485, 9.491, 24.618], [6.015, 7.878, 18.925], [3.238, 7.75, 19.028], [0.456, 5.956, 20.584], [8.437, 2.408, 20.923], [6.728, 5.992, 24.621], [3.242, 9.512, 20.921], [0.112, 5.019, 13.678], [1.8, 7.74, 22.802], [9.543, 9.496, 24.569], [9.539, 6.0, 24.576], [8.568, 0.616, 18.955], [7.154, 2.399, 17.086], [5.58, 0.743, 24.19], [4.33, 4.25, 22.608], [8.172, 5.996, 23.099], [8.52, 7.805, 18.936], [4.589, 7.741, 20.464], [4.33, 0.743, 22.603], [7.056, 4.245, 22.806], [7.277, 6.159, 19.099], [7.054, 0.744, 22.805], [8.433, 6.059, 20.914], [4.286, 6.003, 24.566], [3.199, 6.031, 20.962], [3.219, 4.317, 18.965], [5.584, 4.244, 24.193], [4.604, 0.739, 20.462], [7.054, 7.744, 22.808], [4.393, 4.274, 20.551], [1.803, 0.743, 22.801], [9.582, 0.744, 22.615], [9.542, 2.494, 24.57], [6.729, 9.494, 24.621], [1.8, 4.247, 22.796], [2.918, 9.492, 23.085], [4.287, 9.495, 24.558], [9.926, 0.748, 20.503], [1.969, 9.54, 19.216], [0.337, 0.742, 24.196], [9.581, 4.247, 22.616], [5.58, 7.744, 24.194], [0.495, 9.49, 20.743], [0.338, 4.243, 24.197], [8.219, 4.234, 19.066], [0.335, 7.741, 24.2], [8.467, 9.468, 20.994], [1.484, 5.989, 24.62], [6.418, 7.33, 15.161], [1.485, 2.496, 24.612], [5.696, 5.815, 20.305], [3.212, 2.481, 20.938], [7.347, 2.284, 19.127], [2.92, 5.994, 23.088], [8.17, 9.494, 23.097], [4.287, 2.495, 24.557], [9.785, 4.248, 20.424], [6.728, 2.494, 24.617], [5.738, 9.475, 20.871], [3.287, 0.741, 19.004], [8.172, 2.494, 23.096], [9.878, 7.744, 20.491], [2.919, 2.496, 23.083], [6.057, 0.596, 18.985], [0.453, 2.562, 20.664], [9.582, 7.741, 22.615], [0.632, 4.204, 18.721], [1.949, 6.066, 19.119], [7.178, 9.47, 19.451], [4.329, 7.743, 22.605], [5.152, 3.252, 16.562], [8.782, 1.351, 16.024], [4.892, 2.027, 14.406], [6.783, 7.802, 12.786], [0.485, 7.931, 16.515], [1.093, 4.203, 16.394], [2.459, 6.188, 13.046], [4.239, 7.89, 15.613], [2.395, 0.548, 15.67], [0.769, 0.757, 18.95], [0.713, 7.818, 18.9], [7.259, 0.752, 14.345], [1.907, 6.226, 17.076], [4.978, 3.817, 12.959], [5.666, 2.748, 20.15], [2.23, 2.448, 17.135]]}, "structure_after_r2SCAN": {"cell_angstrom": [10.5, 10.5, 30.0], "elements": "O O O O Si Si O Si Si Si Si O O Si O O O O Si O O O Si O O O Si Si O Si Si Si Si O O O O Si O O O Si O Si O O O O Si O O O O O O Si Si O Si O O O O O Si O O O O Si O O Hf O O O O O O O O O O O O O O Hf O Hf O Hf O O Hf O O O O O Hf Hf O Hf O O O O O Hf O Hf Hf Hf O Hf O Hf O Hf O O O O O O Hf Hf Hf O Hf O O O Hf Hf Hf O O O O Hf Hf O Pb Pb O Pb Pb Pb O Pb Pb O O O O Pb O O", "tags": "1110011010111111010010010010010001010111011110111000001101001110101001011121111211222112221122121211212122222221122212121212111222121121211211121111111111111111", "positions_angstrom": [[1.558, 3.234, 10.737], [7.283, 5.564, 17.326], [9.893, 2.949, 14.943], [1.158, 9.436, 7.456], [10.282, 9.322, 8.262], [7.379, 5.664, 15.719], [2.542, 0.682, 10.747], [3.871, 9.848, 6.77], [9.586, 4.339, 14.255], [7.702, 5.45, 6.722], [3.149, 0.644, 9.216], [4.022, 7.034, 10.898], [1.04, 5.756, 11.164], [1.168, 8.888, 13.148], [4.858, 7.62, 13.394], [8.546, 4.355, 12.967], [6.388, 6.367, 6.523], [10.348, 1.261, 10.496], [8.786, 3.986, 9.115], [4.925, 8.612, 6.6], [10.267, 4.538, 9.298], [4.45, 1.598, 9.092], [5.206, 7.167, 7.283], [8.25, 10.244, 11.496], [5.641, 7.363, 8.848], [8.546, 9.056, 5.682], [3.604, 7.412, 12.41], [4.771, 2.083, 7.579], [7.656, 3.997, 5.987], [1.186, 4.65, 10.01], [1.164, 9.407, 5.844], [3.706, 4.853, 8.179], [9.131, 0.048, 6.085], [4.796, 4.96, 9.399], [3.899, 6.18, 7.243], [8.173, 3.527, 10.497], [9.299, 10.493, 7.715], [8.205, 3.101, 12.025], [1.438, 9.295, 14.663], [6.736, 2.373, 12.252], [9.624, 7.906, 7.802], [9.849, 10.324, 11.089], [2.577, 8.671, 12.343], [7.536, 0.797, 12.604], [5.138, 9.955, 15.357], [0.422, 7.996, 5.436], [1.834, 1.508, 8.649], [6.434, 6.112, 11.215], [5.303, 6.361, 10.113], [3.931, 3.467, 7.347], [6.352, 2.299, 7.446], [4.395, 0.877, 6.535], [0.125, 0.099, 5.379], [2.744, 9.601, 5.586], [0.213, 9.952, 12.395], [1.349, 1.725, 10.21], [9.46, 7.758, 6.166], [0.382, 7.437, 13.079], [7.792, 2.586, 6.793], [8.871, 6.288, 5.946], [6.372, 4.498, 15.104], [8.96, 1.781, 12.56], [6.006, 0.014, 12.743], [8.246, 1.367, 5.803], [5.834, 0.454, 14.329], [8.867, 2.793, 8.004], [8.941, 5.425, 15.268], [2.251, 5.004, 8.877], [7.91, 5.144, 8.327], [1.135, 6.044, 12.742], [3.472, 9.816, 8.358], [10.264, 9.308, 9.88], [2.763, 2.434, 19.183], [2.691, 9.351, 17.141], [2.352, 9.475, 24.639], [6.845, 7.87, 18.954], [4.077, 7.712, 19.007], [1.302, 5.94, 20.644], [9.285, 2.407, 20.934], [7.594, 5.977, 24.642], [4.088, 9.496, 20.908], [0.507, 4.888, 13.66], [2.666, 7.725, 22.822], [10.409, 9.48, 24.589], [10.406, 5.984, 24.596], [9.397, 0.61, 18.966], [7.88, 2.39, 17.116], [6.447, 0.727, 24.21], [5.196, 4.234, 22.629], [9.038, 5.981, 23.12], [9.356, 7.765, 18.948], [5.422, 7.727, 20.47], [5.196, 0.728, 22.624], [7.922, 4.229, 22.826], [8.087, 6.131, 19.117], [7.921, 0.729, 22.826], [9.274, 6.036, 20.935], [5.152, 5.987, 24.587], [4.042, 6.016, 20.97], [4.055, 4.284, 18.982], [6.45, 4.229, 24.214], [5.427, 0.723, 20.463], [7.92, 7.729, 22.828], [5.24, 4.256, 20.573], [2.669, 0.727, 22.822], [10.448, 0.729, 22.636], [10.408, 2.479, 24.591], [7.595, 9.479, 24.642], [2.667, 4.231, 22.816], [3.784, 9.477, 23.106], [5.153, 9.48, 24.579], [10.758, 0.73, 20.516], [2.785, 9.513, 19.219], [1.204, 0.727, 24.217], [10.448, 4.231, 22.637], [6.446, 7.728, 24.214], [1.341, 9.472, 20.746], [1.204, 4.228, 24.217], [9.071, 4.23, 19.059], [1.202, 7.726, 24.22], [9.319, 9.454, 21.009], [2.35, 5.974, 24.64], [6.938, 7.104, 15.135], [2.351, 2.481, 24.633], [6.536, 5.802, 20.344], [4.064, 2.46, 20.953], [8.182, 2.278, 19.114], [3.787, 5.979, 23.108], [9.036, 9.479, 23.118], [5.154, 2.48, 24.578], [10.604, 4.23, 20.47], [7.595, 2.478, 24.638], [6.58, 9.463, 20.897], [4.116, 0.74, 18.979], [9.038, 2.478, 23.116], [10.706, 7.715, 20.523], [3.786, 2.48, 23.104], [6.881, 0.576, 19.006], [1.301, 2.529, 20.698], [10.449, 7.726, 22.636], [1.445, 4.199, 18.823], [2.773, 6.027, 19.156], [8.008, 9.458, 19.478], [5.196, 7.727, 22.626], [5.669, 3.029, 16.805], [9.231, 1.133, 15.908], [5.172, 1.923, 14.612], [7.047, 7.662, 12.75], [1.066, 7.831, 16.645], [1.542, 4.175, 16.527], [2.723, 6.178, 13.098], [4.814, 7.744, 15.851], [2.804, 0.494, 15.69], [1.6, 0.734, 18.956], [1.542, 7.771, 18.949], [7.526, 0.644, 14.345], [2.604, 6.105, 17.093], [5.18, 3.772, 13.27], [6.508, 2.748, 20.135], [2.898, 2.529, 17.135]]}, "run_times": ["melt and quench of 2 cells with the learned potential PET-MAD, 64 runs (160 atoms): 1,930 to 5,071 s each on 4 vCPUs (AMD EPYC, Intel Xeon).", "r²SCAN relaxation, 128 runs (160 atoms): 90 to 915 s each on 16 vCPUs (AMD EPYC, Intel Xeon).", "HSE06 single point, 4 runs (160 atoms): 415 to 471 s each on 16 vCPUs (AMD EPYC)."]}